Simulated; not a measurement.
{"formula": "Mg2Ag7Sn2Sb", "space_group": "Cmmm", "property": "optical response and colour of a metal", "method": {"name": "r²SCAN", "program": "dft", "known_error": "In our tests on 21 metals, its reflectance near 633 nm missed the measured one by 4 percentage points in the median, but by 19 to 28 in copper, TiN and AuAl₂, and in an earlier test by 38 in VN."}, "notes": ["The spectrum is that of independent particles, without local fields or spin–orbit coupling. The free electrons' damping isn't calculated, but taken as 0.1 eV. The transitions between bands are smeared by 0.1 eV, and their lifetimes, which would smooth peaks and dips, are left out.", "A reflectance is a flat surface's at normal incidence, and the colour is that of its mirror reflection in daylight. They and ε are means over polarisations. The film is free-standing and has that mean ε, and the sunlight is AM1.5G. The sphere is far smaller than the wavelength, and a value for a range is a mean over photon energy.", "r²SCAN puts the filled d bands of Ag too high, so any transitions from them begin too low, in a true metal by some tenths of an eV.", "The lowest plasmon is taken as the first energy at which ε₁ rises through zero with an ε₂ under 2, or under 5 if that zero is sharp. The strongest peak of energy loss can lie far higher. Over 8 eV ε₁ often grazes zero, so the plasmon can be many eV wide, and another zero could have counted. Its energy hasn't been tested against measurement.", "The remaining notes are on the crystal's structure and ground state.", "r²SCAN puts grey tin, the reference for Sn, about 0.1 eV per atom too far below white tin, the metal (against the real difference in Mehl et al., arXiv:2010.07168). So a metal's formation energy can be about 0.1 eV too high for each Sn atom, as our fit to measured intermetallics also finds, with a wide scatter. That changes its energy above the hull only where elemental Sn is a competing phase."], "structure": {"cell": {"a": 5.919, "b": 6.248, "c": 13.116}, "sites": [["Mg", "4k", 0, 0, 0.3145], ["Ag", "2a", 0, 0, 0], ["Ag", "4h", 0.2442, 0, 0.5], ["Ag", "8m", 0.25, 0.25, 0.1624], ["Sn", "4l", 0, 0.5, 0.3148], ["Sb", "2b", 0.5, 0, 0]], "relaxed_in": "r²SCAN", "starting_structure": "a calculated one from the Alexandria database"}, "values": {"unscreened_plasma_energy_of_free_electrons_eV": 5.59, "least_unscreened_plasma_energy_over_polarisations_eV": 4.53, "polarisation_of_plasmon_and_onset": "along a", "lowest_plasmon_eV": 10.52, "interband_onset_eV": null, "reflectance_percent": {"450 nm": 61, "550 nm": 63, "633 nm": 66, "650 nm": 66}, "permittivity_at_633_nm": {"ε1": -10, "ε2": 18}, "interband_ε2": {"0.5 eV": 92, "0.75 eV": 57, "1 eV": 36, "1.25 eV": 20, "1.5 eV": 18, "2 eV": 17, "3 eV": 11, "5 eV": 4.3}, "plasmonic_quality_−ε1/ε2_at_633_nm": 0.59, "colour_CIELAB": {"L*": 83, "a*": 1, "b*": 2, "C*": 2}, "sunlight_absorbed_by_an_opaque_piece_percent": 30, "daylight_through_a_10_nm_film_percent": 25, "width_of_hyperbolic_range_eV": 0.0, "absorption_of_a_small_sphere_in_water_um2_per_um3": {"400 to 700 nm": 17, "700 to 1350 nm": 4.5}, "mean_interband_ε2_from_800_to_2500_nm": 40}, "ground_state": {"method": "r²SCAN", "program": "dft", "energy_above_hull_meV_per_atom": 137, "magnetic_order": "none"}, "notes_on_the_results": {"notes": ["The free electrons' plasma energy is 5.59 eV (6.4 along a, 5.6 along b and 4.5 along c). The plasmon is given for light polarised along a, where the crystal conducts best. With the transitions between bands, the lowest plasmon lies at 10.52 eV, where that polarisation's ε₁ rises through zero and ε₂, with the free electrons' part, is 1.4.", "For light polarised along a, the ε₂ of the transitions between bands is already over 1 at 0.3 eV, the lowest energy that is looked at, so no onset is given. A clear window, in which it stays under 1 just above the plasmon, is looked for only where the plasmon lies under 5 eV.", "At 633 nm, depending on the polarisation, it reflects 62% along a, 66% along b and 69% along c, a contrast of 8 points by the unrounded values.", "The absorption of a small sphere of it in water has no strong, clear peak between 0.5 and 5 eV, but rises to 124 μm² per μm³ by 5 eV. The sphere's plasmon needs ε₁ near −3.5 and a small ε₂."]}, "run_times": {"this_property": ["r²SCAN single point with independent-particle optics (12 atoms, 256 k-points, 128-point k-mesh for the optics, 170 bands, k·p interpolation between the k-points): 5.6 min on 4 vCPUs (Intel Xeon)."]}}